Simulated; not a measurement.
{"reaction": "Fe(mmp)2 → Fe(mmp) + mmp", "what": "Loss of mmp from bis(1-methoxy-2-methyl-2-propoxo)iron as a radical, in the gas", "ligands": {"mmp": "1-methoxy-2-methyl-2-propoxo"}, "about": "Each species is calculated as one uncharged molecule in vacuum, in its lowest form found, whatever its form in a real solid, liquid or vapour. Molecules are chosen to fill series, and some have never been made.", "series": ["Loss of mmp from M(mmp)2 as a radical, in the gas", "Loss of X from FeX2 as a radical, in the gas"], "method": {"program": "The DFT code, in Gaussian basis sets, with all electrons and scalar relativity (X2C).", "structures": "Shapes, conformers and spins were searched with the learned potential OrbMol-v2. The lowest few of each spin were then relaxed in PBE0-D3(BJ), which also gave the harmonic vibrations. That used x2c-TZVPPall on C and H, and the energies' basis on other atoms.", "energies": "Single points on those structures, each with a search for lower electronic states, in x2c-TZVPPall (quadruple zeta from K on) with added diffuse functions, and with no counterpoise correction. Open shells are unrestricted, and so is a singlet where that lowers it. Each species has the spin that is lowest in ωB97M-V, which is the main method. ωB97M(2) is a double hybrid. Its second-order term can fail badly for a partly filled d shell, above all in the first row.", "thermal_terms": "An ideal gas at 1 bar, of rigid rotors with PBE0-D3(BJ)'s unscaled harmonic vibrations. The entropy of modes under about 100 cm⁻¹ is damped by Grimme's formula. Only one conformer counts, so entropies and free energies of floppy molecules are rough. All the methods share these terms, and the spin–orbit shift.", "charges_and_bond_orders": "Intrinsic charges and spin populations come from the DFT code's own form of intrinsic atomic orbitals, and bond orders are Wiberg–Mayer indices in similar orbitals.", "spin_orbit_coupling": "Only degenerate radicals' first-order lowering is counted, from their PBE0 orbitals, or for a free atom from the DFT code's built-in PBE atom."}, "check_against_measurements": "This reaction counts as unchecked, as the check had too few cases like it. On 30 measured transition metals' bond enthalpies (nearly all to F, Cl or methyl, and none of them to Zr or Hf), ωB97M-V is off by a mean of 18 kJ/mol (4.8%), and passes the marks that were set beforehand.", "check_of_the_search": "Of 139 random reactions that were searched again, with 2.5 times the effort and other random starts, 0 of 263 species and 2 of 32 saddles came out over 4 kJ/mol lower. The largest fall in a barrier was 41 kJ/mol (13%). The reaction enthalpies moved by a mean of 0.1 kJ/mol (0.04%). That leaves out 1 whose repeat hadn't ended.", "products_less_reactants": {"enthalpy_at_298_K_kJ_per_mol": {"ωB97M-V": 460.1, "PBE0-D3(BJ)": 423.3, "r²SCAN-D4": 426.1, "ωB97M(2)": 453.1}, "agreement": "The 4 values agree on its sign. They span 37 kJ/mol, or 8% of ωB97M-V's.", "its_parts_kJ_per_mol": {"ωB97M-V electronic energy": 469.2, "spin–orbit shift": 0.0, "PBE0-D3(BJ) zero-point energy": -8.8, "heating to 298 K": -0.3}, "PBE0-D3(BJ)_entropy_at_298_K_J_per_mol_K": 208, "ωB97M-V_Gibbs_energy_at_1_bar_kJ_per_mol": {"298 K": 398, "500 K": 353, "700 K": 309}, "D3(BJ)_dispersion's_part_of_PBE0's_value_kJ_per_mol": 16.2}, "the_broken_bond_in_PBE0-D3(BJ)": {"ligand": "mmp", "binds": "by 2 of its 2 possible donor atoms", "distances_Å": {"Fe–O": [1.854, 2.197]}, "sum_of_those_bonds'_orders": 0.65, "ligand's_intrinsic_charge_e": -0.63, "ligand's_Bader_charge_e": -0.69, "electronic_energy_to_part_the_unrelaxed_fragments_kJ_per_mol": 456, "their_relaxation_afterwards_kJ_per_mol": {"the rest": -1, "the ligand": -23}}, "ceilings_on_the_rate": {"method": "A rough ceiling, as no path was searched: the equilibrium constant, times the rate at which the two products would rejoin if every collision of hard spheres 5 Å across did so, and at most kT/h. A barrier to rejoining, a change of spin or the need to line up makes the real rate lower, perhaps by powers of ten. It's the forward rate alone, in the high-pressure limit, so a small molecule at a reactor's pressure can be far slower, and a surface far faster. The rates aren't checked against measurements, and an error of 10 kJ/mol changes one 8-fold at 300 °C. The methods share their entropies, whose error can be tenfold too, and isn't in the spread.", "200 °C": {"log10_of_the_rate_per_s": {"ωB97M-V": -30.0, "PBE0-D3(BJ)": -25.9, "r²SCAN-D4": -26.2, "ωB97M(2)": -29.2}, "spread_across_methods_in_powers_of_ten": 4.1, "in_ωB97M-V": {"set_by": "the products' parting", "ΔH_kJ_per_mol": 458, "log10_of_the_prefactor_of_exp(−ΔH/RT)_per_s": 20.6}}, "300 °C": {"log10_of_the_rate_per_s": {"ωB97M-V": -21.1, "PBE0-D3(BJ)": -17.7, "r²SCAN-D4": -18.0, "ωB97M(2)": -20.4}, "spread_across_methods_in_powers_of_ten": 3.4, "in_ωB97M-V": {"set_by": "the products' parting", "ΔH_kJ_per_mol": 457, "log10_of_the_prefactor_of_exp(−ΔH/RT)_per_s": 20.6}}, "400 °C": {"log10_of_the_rate_per_s": {"ωB97M-V": -14.8, "PBE0-D3(BJ)": -12.0, "r²SCAN-D4": -12.2, "ωB97M(2)": -14.3}, "spread_across_methods_in_powers_of_ten": 2.9, "in_ωB97M-V": {"set_by": "the products' parting", "ΔH_kJ_per_mol": 456, "log10_of_the_prefactor_of_exp(−ΔH/RT)_per_s": 20.5}}}, "species": [{"species": "Fe(mmp)2", "name": "bis(1-methoxy-2-methyl-2-propoxo)iron", "formula": "C10H22FeO4", "spin": "quintet", "⟨S²⟩_in_ωB97M-V": 6.018, "spins_tried": ["singlet", "triplet", "quintet"], "electronic_energies_of_other_low_spins_over_this_one_kJ_per_mol": {"triplet": {"ωB97M-V": 36.5, "PBE0-D3(BJ)": 55.8, "r²SCAN-D4": 33.0, "ωB97M(2)": 10.3}}, "starts_relaxed": {"by the learned potential": 46, "by DFT, until clearly higher": 6}, "in_PBE0-D3(BJ)": {"bonds_to_the_centre": [{"ligand": "mmp", "count": 2, "binds": "by 2 of its 2 possible donor atoms", "distances_Å": {"Fe–O": [1.854, 2.197]}, "sum_of_those_bonds'_orders": 0.65, "ligand's_intrinsic_charge_e": -0.63}], "angles_degrees": {"O–Fe–O": [80, 100, 180]}, "centre's_charge_e": {"intrinsic": 1.27, "Bader": 1.37}, "centre's_intrinsic_spin_population": 3.71, "dipole_moment_D": 0.01, "highest_filled_level_eV": -5.43, "orbital_gap_eV": 5.06, "zero_point_energy_kJ_per_mol": 834.0, "entropy_at_298_K_J_per_mol_K": 603, "strongest_harmonic_infrared_bands_[cm⁻¹,km/mol]": [[656, 185], [1007, 328], [1153, 239], [1211, 244], [1250, 136]], "atoms_Å": "Fe 0.000 0.000 0.000; O -0.256 -1.633 -0.840; C -0.559 -2.756 -0.074; C -0.044 -4.009 -0.769; C -2.070 -2.852 0.134; C 0.146 -2.633 1.282; O -0.080 -1.312 1.760; C 0.572 -1.008 2.975; H -0.557 -4.128 -1.724; H -0.214 -4.908 -0.171; H 1.025 -3.913 -0.967; H -2.563 -2.868 -0.838; H -2.349 -3.755 0.683; H -2.434 -1.983 0.686; H 1.226 -2.783 1.157; H -0.234 -3.356 2.012; H 1.646 -1.207 2.897; H 0.416 0.053 3.163; H 0.153 -1.603 3.791; O 0.257 1.633 0.839; C 0.558 2.756 0.072; C 0.045 4.009 0.768; C 2.068 2.852 -0.141; C -0.151 2.632 -1.282; O 0.073 1.312 -1.760; C -0.583 1.008 -2.973; H 0.561 4.129 1.722; H -1.023 3.913 0.969; H 0.214 4.908 0.169; H 2.431 1.983 -0.694; H 2.346 3.755 -0.691; H 2.565 2.868 0.830; H 0.228 3.355 -2.014; H -1.230 2.783 -1.154; H -1.656 1.207 -2.893; H -0.165 1.603 -3.791; H -0.426 -0.053 -3.162"}}, {"species": "Fe(mmp)", "name": "(1-methoxy-2-methyl-2-propoxo)iron", "formula": "C5H11FeO2", "spin": "sextet", "⟨S²⟩_in_ωB97M-V": 8.756, "spins_tried": ["doublet", "quartet", "sextet"], "electronic_energies_of_other_low_spins_over_this_one_kJ_per_mol": {"broken-symmetry quartet (a mixture of spins, with ⟨S²⟩ = 4.54 in ωB97M-V)": {"ωB97M-V": 16.0, "PBE0-D3(BJ)": 42.7, "r²SCAN-D4": 43.1, "ωB97M(2)": 39.3}}, "starts_relaxed": {"by the learned potential": 58, "by DFT, until clearly higher": 4}, "in_PBE0-D3(BJ)": {"bonds_to_the_centre": [{"ligand": "mmp", "count": 1, "binds": "by 2 of its 2 possible donor atoms", "distances_Å": {"Fe–O": [1.84, 2.254]}, "sum_of_those_bonds'_orders": 0.68, "ligand's_intrinsic_charge_e": -0.7}], "angles_degrees": {"O–Fe–O": [79]}, "centre's_charge_e": {"intrinsic": 0.7, "Bader": 0.67}, "centre's_intrinsic_spin_population": 4.67, "dipole_moment_D": 3.7, "highest_filled_level_eV": -4.65, "orbital_gap_eV": 3.0, "zero_point_energy_kJ_per_mol": 416.6, "entropy_at_298_K_J_per_mol_K": 428, "strongest_harmonic_infrared_bands_[cm⁻¹,km/mol]": [[639, 76], [1007, 139], [1149, 116], [1207, 106], [3022, 59]], "atoms_Å": "Fe 0.000 0.000 0.000; O 1.269 1.140 -0.689; C 2.608 0.759 -0.806; C 3.499 1.989 -0.706; C 2.833 0.051 -2.140; C 2.940 -0.181 0.353; O 1.892 -1.142 0.441; C 2.061 -2.059 1.500; H 3.281 2.661 -1.537; H 3.297 2.523 0.224; H 4.559 1.727 -0.742; H 2.247 -0.869 -2.190; H 3.885 -0.200 -2.292; H 2.510 0.705 -2.951; H 3.894 -0.698 0.203; H 2.982 0.385 1.292; H 2.112 -1.540 2.463; H 1.201 -2.727 1.496; H 2.976 -2.641 1.357"}}, {"species": "mmp", "name": "1-methoxy-2-methyl-2-propoxyl radical", "formula": "C5H11O2", "smiles": "COCC(C)(C)[O]", "spin": "doublet", "⟨S²⟩_in_ωB97M-V": 0.755}], "run_times": ["search over shapes, conformers and spins, with the learned potential OrbMol-v2, 3 runs (18 to 37 atoms): 52 to 491 s each on 4 vCPUs (AMD EPYC).", "PBE0-D3(BJ) relaxations and vibrations, in the DFT code (37 atoms): 8,003 s on 16 vCPUs (Intel Xeon).", "single points in four functionals, with PBE0's charges and bond orders, in the DFT code, 2 runs (37 atoms): 760 to 931 s each on 16 vCPUs (AMD EPYC).", "PBE0-D3(BJ) relaxations and vibrations, in the DFT code, 2 runs (18 to 19 atoms): 111 to 1,518 s each on 8 vCPUs (AMD EPYC).", "single points in four functionals, with PBE0's charges and bond orders, in the DFT code, 3 runs (18 to 19 atoms): 78 to 903 s each on 8 vCPUs (AMD EPYC).", "PBE0-D3(BJ) single points of the two unrelaxed fragments, in the DFT code (19 atoms): 32 s on 16 vCPUs (AMD EPYC)."]}